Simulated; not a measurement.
{"formula": "Ca3Al2Si3O12", "space_group": "Ia-3d", "property": "the elastic constants, and the bulk, shear and Young's moduli", "method": {"name": "small strains, starting from the crystal as relaxed in MS2", "program": "VASP 6.6.1", "run_in": "MS2", "as_run": ["VASP strained the relaxed crystal, in MS2."], "in_general": "The cell is strained slightly along each independent direction, its atoms are relaxed, and the elastic constants are read from the stresses, in the ground state's own method and magnetic order. The moduli are Hill's means for a dense polycrystal at 0 K. They say how a perfect crystal gives at first, and nothing of when it yields or breaks. Our DFT code, VASP or ABINIT gives the forces and stresses, and our own scripts fit the constants to them. Outside our DFT code they also relax the atoms, and they correct VASP's stress for its cutoff."}, "notes": ["VASP strained the relaxed crystal, in MS2."], "structure": {"cell": {"a": 11.836}, "sites": [["Ca", "24c", 0.125, 0, 0.25], ["Al", "16a", 0, 0, 0], ["Si", "24d", 0.375, 0, 0.25], ["O", "96h", 0.0381, 0.0453, 0.6511]], "relaxed_in": "MS2", "starting_structure": "a measured one from the Crystallography Open Database"}, "values": {"bulk_modulus_in_GPa": 169, "shear_modulus_in_GPa": 106, "Young's_modulus_in_GPa": 264}, "notes_on_the_results": {"notes": ["Elastic constants in GPa (atoms relaxed under strains of about 1%): C₁₁ = 320, C₁₂ = 93.0, C₄₄ = 102.", "A polycrystal, by Hill's mean: bulk modulus 169 GPa, shear modulus 106 GPa, Young's modulus 264 GPa, Poisson's ratio 0.24."]}, "run_times": {"this_calculation": ["The learned potential PET-OMat, finite-difference Hessian to precondition DFT's relaxation, 2 runs (80 atoms): 16 to 17 s each on 4 vCPUs (Intel Xeon).", "VASP, MS2 relaxation in a fixed cell for the elastic constants, 2 runs (80 atoms, 3×3×3 k-mesh, 3 steps): 26 to 37 min each on 32 vCPUs (AMD EPYC).", "Together these used 34 vCPU-hours."]}}